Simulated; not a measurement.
{"material": "amorphous SiO₂/largely crystalline HfO₂ with an oxide layer of 50% Ga and 50% Y", "family": "dipole layers between amorphous silica and largely crystalline hafnia", "design": {"dopant": "Ga", "codopant": "Y", "share": 50}, "added_cations_1e14_per_cm2": {"Ga": 3.63, "Y": 3.63}, "method": "Learned potentials made this structure. NEP89 quenched the two films, and PET-MAD relaxed them, and then, with every mass set to 25 u, melted the middle of the stack at 5000 K, held it at 3200 K for 4.5 ps, cooled it to 1400 K in 9 ps and then to 100 K, and relaxed it. r²SCAN at 500 eV (PAW, Γ point, dipole correction) then relaxed it for up to 12 steps, towards 0.12 eV/Å. Atoms tagged 0 stayed where the potentials put them, and those tagged 2 moved as one body. The undoped stacks' and crystalline oxides' values were calculated beforehand in the DFT code, with the same PAW files. A threshold shift is the vacuum step of a blank, which is the same stack with a layer of HfO₂, less this stack's.", "check_against_measurements": "This method missed its check: for six elements, differences between mean shifts were 0.32 V off, where 0.25 was allowed and predicting no change gives 0.44. That supports a large change's direction, and not its size. The other quantities are unchecked. No measured shift was compared for Ga. Measured with Y alone, in other stacks: −0.14 V for 0.1 nm of its oxide, and −0.22 V for 0.7 nm (Zheng et al., IEEE Transactions on Electron Devices, 2022).", "limits": "There is no silicon channel, gate metal or fixed charge, and the layer was put at the interface by hand. The potentials have no explicit long-range electrostatics. PET-MAD's energies favour large dipoles more than r²SCAN's do, so it probably exaggerates differences between layers. The slab's free faces can set its gap. The melt's height is fixed by an assumed volume for each oxide, which the added thickness mostly repeats.", "note": "This is one small glass. Its step scatters from glass to glass by 0.6 to 1.2 V, depending on the layer, so only the mean of many is a prediction. A state's shares are as the DFT code divides it among the atoms, and another division would give other shares.", "zero_of_the_shifts": "The blank only adds HfO₂ to HfO₂, which should shift nothing, yet its vacuum step lies 0.26 ± 0.05 V from that of the stack with no layer, for an unknown cause. So the zero of these shifts is unsure by about that much, and those from the blank were mostly more negative than the measured ones. This layer's mean shift is negative from the blank and positive from the stack with no layer, so the calculation doesn't show which way it moves a threshold.", "threshold_shift_of_all_cells_V": {"mean": -0.249, "standard_error": 0.071, "cells": 126, "mean_from_the_stack_with_no_layer": 0.009}, "r2SCAN": {"vacuum_step_hafnia_less_silica_eV": -0.259, "slab_gap_eV": 4.111, "highest_filled_state_shares": {"O": 0.93, "Si": 0.0, "Hf": 0.03, "Y": 0.01, "Ga": 0.03}, "lowest_empty_state_shares": {"O": 0.66, "Si": 0.15, "Hf": 0.06, "Y": 0.04, "Ga": 0.09}, "threshold_shift_V": -0.538, "largest_force_left_eV_per_angstrom": 0.043, "dopants": {"Ga": {"effective_coordination_number": 4.32, "oxygen_bond_angstrom": 1.881, "share_of_its_oxygens_on_Si": 0.27, "share_of_its_oxygens_on_Hf": 0.67}, "Y": {"effective_coordination_number": 5.15, "oxygen_bond_angstrom": 2.245, "share_of_its_oxygens_on_Si": 0.28, "share_of_its_oxygens_on_Hf": 0.67}}, "Si_O_Si_bridges": 45, "oxygens_on_one_Si": 6, "O_O_bonds": 0}, "structure_from_the_learned_potentials": {"cell_angstrom": [10.5, 10.5, 29.0], "elements": "O Si O O Si O O O Si O O O Si Si O O Si O O Si Si Si O O O O O O O Si Si O O Si O Si Si O Si O O O O O O O Si O O Si O Si O Si O Si O O O Si O O O Si O O Si Si O O O O O O Hf O O Hf O Hf O Hf O O Hf O O O O O O Hf O O Hf Hf O O Hf O Hf O O O O O O Hf Hf Hf O Hf O Hf Hf O Hf O O O O Hf O O O Hf Hf O O Hf O O O Hf O O Hf O O O Hf O O O Y O O O Ga Ga O Y O Ga Ga O O O O Y O Y O O", "tags": "11101001111001111000000001101101110011010000100011111010011010010000101122212222121121212211212111112211211111222112112211221221122212111222122111111111111111111111", "positions_angstrom": [[0.981, 8.687, 12.626], [0.935, 8.848, 11.001], [6.002, 6.194, 9.19], [5.727, 4.44, 7.412], [4.498, 7.473, 11.884], [9.86, 3.636, 6.012], [4.069, 10.345, 7.751], [7.842, 8.162, 10.742], [0.478, 1.898, 12.013], [6.792, 3.805, 9.727], [3.901, 6.019, 12.208], [3.89, 1.062, 5.408], [5.192, 7.603, 6.196], [5.924, 0.911, 11.156], [0.662, 5.087, 10.226], [3.163, 5.811, 9.244], [1.571, 6.156, 9.404], [2.062, 2.992, 5.761], [9.553, 6.292, 6.17], [6.739, 4.906, 8.57], [4.602, 10.347, 6.206], [10.162, 10.208, 6.638], [0.714, 2.523, 7.948], [4.682, 3.587, 5.324], [3.867, 2.398, 7.667], [8.118, 8.9, 13.493], [2.028, 1.34, 12.422], [0.279, 1.008, 5.841], [8.848, 2.176, 9.362], [8.693, 8.757, 9.498], [3.622, 2.554, 6.047], [1.396, 7.522, 10.235], [4.407, 0.879, 11.884], [7.224, 8.63, 12.175], [6.201, 0.14, 6.373], [4.479, 6.776, 9.04], [2.315, 8.594, 13.615], [0.547, 1.542, 10.41], [4.22, 1.172, 8.693], [3.103, 1.512, 9.797], [7.399, 4.626, 5.436], [4.439, 8.884, 5.498], [8.222, 4.952, 7.883], [5.248, 6.187, 5.402], [5.6, 0.996, 9.565], [1.017, 6.368, 7.878], [5.783, 4.693, 5.82], [9.318, 7.638, 8.506], [0.706, 3.469, 12.247], [10.383, 4.714, 11.625], [3.656, 8.626, 12.668], [2.884, 0.719, 11.163], [2.181, 9.865, 10.701], [8.778, 4.847, 6.337], [6.644, 10.156, 11.866], [7.301, 9.563, 6.876], [8.658, 9.953, 6.097], [9.731, 1.287, 12.736], [2.287, 7.088, 14.28], [10.303, 7.266, 7.262], [7.057, 2.06, 11.491], [10.142, 0.188, 8.192], [4.367, 7.405, 7.567], [7.975, 3.012, 10.465], [7.586, 9.566, 8.478], [0.325, 8.695, 6.608], [10.347, 1.604, 8.96], [0.586, 2.57, 6.333], [8.909, 4.067, 11.256], [6.732, 8.081, 6.473], [9.997, 9.334, 10.384], [4.439, 7.823, 10.289], [8.722, 9.386, 21.661], [5.223, 6.663, 21.861], [1.724, 8.137, 23.246], [3.059, 2.292, 15.96], [3.465, 1.741, 23.67], [10.47, 0.3, 22.14], [5.216, 4.133, 21.664], [10.47, 5.549, 22.147], [2.489, 9.818, 14.612], [5.225, 8.136, 23.251], [3.411, 0.029, 19.965], [10.15, 8.092, 18.77], [6.971, 0.299, 22.148], [3.375, 5.355, 19.994], [6.969, 1.738, 23.675], [6.948, 0.062, 20.096], [10.473, 9.432, 23.614], [1.721, 6.662, 21.858], [5.364, 0.171, 18.086], [8.752, 9.294, 19.569], [1.719, 1.413, 21.854], [4.712, 4.502, 14.63], [8.717, 2.885, 23.251], [1.821, 4.019, 19.515], [7.14, 8.068, 19.319], [5.078, 7.875, 17.874], [6.75, 6.681, 17.756], [6.995, 4.877, 16.476], [1.717, 2.884, 23.248], [6.976, 9.432, 23.624], [7.764, 2.886, 15.08], [8.695, 2.819, 18.025], [3.472, 6.993, 23.67], [8.963, 5.557, 17.996], [4.939, 5.424, 18.017], [5.259, 9.179, 19.475], [1.535, 3.621, 16.214], [5.812, 3.321, 15.674], [10.469, 1.738, 23.671], [3.471, 5.549, 22.145], [8.722, 6.663, 21.86], [5.198, 4.04, 19.46], [1.796, 9.168, 19.446], [8.72, 1.416, 21.858], [8.819, 4.006, 16.364], [5.541, 2.733, 17.634], [3.475, 9.435, 23.622], [10.474, 6.99, 23.675], [1.348, 2.541, 18.178], [0.229, 6.682, 17.436], [5.228, 9.383, 21.665], [5.221, 1.412, 21.861], [8.506, 0.129, 18.106], [8.724, 8.136, 23.248], [6.97, 5.548, 22.149], [0.026, 10.385, 20.026], [10.484, 4.867, 20.034], [3.47, 0.299, 22.144], [6.96, 4.181, 23.625], [1.727, 9.384, 21.661], [3.565, 2.876, 19.581], [5.217, 2.887, 23.25], [6.943, 5.403, 19.873], [3.568, 8.081, 19.921], [8.566, 4.236, 19.561], [8.711, 4.135, 21.667], [6.974, 6.989, 23.676], [1.717, 4.134, 21.664], [6.954, 1.371, 18.519], [10.462, 4.181, 23.621], [3.466, 4.184, 23.622], [5.66, 1.496, 14.662], [3.598, 1.083, 14.252], [7.669, 7.731, 16.398], [10.281, 5.88, 12.723], [10.382, 5.156, 15.832], [3.423, 5.472, 13.859], [8.812, 8.598, 15.292], [10.413, 2.567, 15.882], [8.029, 0.938, 14.005], [1.996, 7.492, 18.068], [3.652, 6.745, 18.588], [0.586, 6.149, 14.349], [1.626, 5.043, 17.714], [1.919, 4.632, 14.466], [1.764, 10.306, 17.817], [6.909, 2.856, 19.862], [10.397, 0.849, 17.284], [6.016, 7.608, 12.456], [3.406, 1.294, 18.097], [10.405, 7.598, 15.561], [9.151, 10.391, 15.522]]}, "structure_after_r2SCAN": {"cell_angstrom": [10.5, 10.5, 29.0], "elements": "O Si O O Si O O O Si O O O Si Si O O Si O O Si Si Si O O O O O O O Si Si O O Si O Si Si O Si O O O O O O O Si O O Si O Si O Si O Si O O O Si O O O Si O O Si Si O O O O O O Hf O O Hf O Hf O Hf O O Hf O O O O O O Hf O O Hf Hf O O Hf O Hf O O O O O O Hf Hf Hf O Hf O Hf Hf O Hf O O O O Hf O O O Hf Hf O O Hf O O O Hf O O Hf O O O Hf O O O Y O O O Ga Ga O Y O Ga Ga O O O O Y O Y O O", "tags": "11101001111001111000000001101101110011010000100011111010011010010000101122212222121121212211212111112211211111222112112211221221122212111222122111111111111111111111", "positions_angstrom": [[0.923, 8.634, 12.6], [0.883, 8.785, 10.984], [5.996, 6.186, 9.198], [5.727, 4.44, 7.412], [4.411, 7.463, 11.839], [9.86, 3.636, 6.012], [4.069, 10.345, 7.751], [7.789, 8.038, 10.653], [0.488, 1.814, 11.981], [6.776, 3.775, 9.699], [3.814, 6.001, 12.076], [3.89, 1.062, 5.408], [5.192, 7.603, 6.196], [5.926, 0.838, 11.102], [0.695, 4.958, 10.126], [3.174, 5.798, 9.221], [1.576, 6.105, 9.387], [2.062, 2.992, 5.761], [9.553, 6.292, 6.17], [6.739, 4.906, 8.57], [4.602, 10.347, 6.206], [10.162, 10.208, 6.638], [0.714, 2.523, 7.948], [4.682, 3.587, 5.324], [3.867, 2.398, 7.667], [8.098, 8.722, 13.36], [2.032, 1.237, 12.381], [0.279, 1.008, 5.841], [8.833, 2.136, 9.336], [8.667, 8.73, 9.486], [3.622, 2.554, 6.047], [1.335, 7.435, 10.255], [4.4, 0.727, 11.786], [7.176, 8.511, 12.075], [6.201, 0.14, 6.373], [4.479, 6.776, 9.04], [2.226, 8.468, 13.608], [0.574, 1.503, 10.376], [4.22, 1.172, 8.693], [3.082, 1.476, 9.774], [7.399, 4.626, 5.436], [4.439, 8.884, 5.498], [8.222, 4.952, 7.883], [5.248, 6.187, 5.402], [5.614, 1.0, 9.518], [1.017, 6.368, 7.878], [5.783, 4.693, 5.82], [9.318, 7.638, 8.506], [0.685, 3.387, 12.195], [10.391, 4.624, 11.519], [3.581, 8.608, 12.66], [2.856, 0.626, 11.098], [2.128, 9.79, 10.628], [8.778, 4.847, 6.337], [6.676, 10.072, 11.759], [7.301, 9.563, 6.876], [8.658, 9.953, 6.097], [9.737, 1.162, 12.641], [2.253, 6.932, 14.161], [10.303, 7.266, 7.262], [7.042, 1.996, 11.452], [10.142, 0.188, 8.192], [4.367, 7.405, 7.567], [7.948, 2.963, 10.434], [7.586, 9.566, 8.478], [0.325, 8.695, 6.608], [10.347, 1.604, 8.96], [0.586, 2.57, 6.333], [8.901, 4.016, 11.189], [6.732, 8.081, 6.473], [9.945, 9.3, 10.391], [4.399, 7.859, 10.252], [8.571, 8.991, 21.34], [5.072, 6.268, 21.54], [1.572, 7.742, 22.926], [3.054, 2.092, 15.691], [3.314, 1.347, 23.349], [10.318, -0.094, 21.819], [5.065, 3.739, 21.343], [10.318, 5.155, 21.826], [2.371, 9.643, 14.656], [5.074, 7.742, 22.93], [3.273, -0.343, 19.649], [10.04, 7.712, 18.581], [6.82, -0.096, 21.827], [3.236, 4.993, 19.673], [6.817, 1.344, 23.354], [6.793, -0.308, 19.775], [10.322, 9.038, 23.293], [1.57, 6.268, 21.538], [5.218, -0.18, 17.77], [8.599, 8.932, 19.266], [1.568, 1.018, 21.534], [4.711, 4.264, 14.285], [8.566, 2.491, 22.93], [1.698, 3.668, 19.227], [6.986, 7.703, 19.034], [4.945, 7.525, 17.54], [6.612, 6.34, 17.475], [6.897, 4.576, 16.242], [1.566, 2.49, 22.927], [6.825, 9.038, 23.303], [7.673, 2.71, 14.748], [8.588, 2.455, 17.718], [3.321, 6.598, 23.349], [8.859, 5.195, 17.719], [4.77, 5.06, 17.676], [5.105, 8.822, 19.159], [1.454, 3.326, 15.944], [5.727, 3.083, 15.418], [10.318, 1.343, 23.35], [3.319, 5.155, 21.824], [8.57, 6.269, 21.539], [5.07, 3.669, 19.136], [1.644, 8.806, 19.144], [8.568, 1.021, 21.537], [8.748, 3.708, 16.086], [5.446, 2.41, 17.351], [3.324, 9.04, 23.301], [10.323, 6.596, 23.354], [1.255, 2.215, 17.858], [0.097, 6.349, 17.208], [5.077, 8.989, 21.344], [5.07, 1.017, 21.54], [8.346, -0.245, 17.797], [8.572, 7.742, 22.927], [6.819, 5.154, 21.828], [-0.14, 10.069, 19.692], [10.346, 4.492, 19.72], [3.319, -0.096, 21.824], [6.809, 3.786, 23.304], [1.576, 8.989, 21.34], [3.44, 2.516, 19.276], [5.066, 2.492, 22.929], [6.794, 5.031, 19.521], [3.432, 7.714, 19.604], [8.426, 3.862, 19.253], [8.56, 3.741, 21.346], [6.823, 6.594, 23.355], [1.566, 3.739, 21.344], [6.814, 1.005, 18.214], [10.311, 3.786, 23.3], [3.314, 3.789, 23.301], [5.677, 1.193, 14.496], [3.633, 0.756, 14.119], [7.618, 7.426, 16.189], [10.307, 5.84, 12.548], [10.273, 4.889, 15.539], [3.396, 5.313, 13.696], [8.755, 8.365, 15.139], [10.325, 2.291, 15.608], [8.01, 0.721, 13.841], [1.871, 7.161, 17.759], [3.515, 6.39, 18.262], [0.566, 5.977, 14.2], [1.493, 4.718, 17.443], [1.903, 4.482, 14.306], [1.606, 9.978, 17.551], [6.782, 2.481, 19.566], [10.261, 0.582, 17.094], [5.928, 7.562, 12.398], [3.263, 0.936, 17.806], [10.34, 7.365, 15.392], [9.12, 10.151, 15.331]]}, "run_times": ["melt and quench of 2 cells with the learned potential PET-MAD, 64 runs (164 atoms): 1,965 to 5,488 s each on 4 vCPUs (AMD EPYC, Intel Xeon).", "r²SCAN relaxation, 127 runs (164 atoms): 103 to 983 s each on 16 vCPUs (AMD EPYC, Intel Xeon).", "HSE06 single point, 4 runs (164 atoms): 441 to 606 s each on 16 vCPUs (AMD EPYC)."]}